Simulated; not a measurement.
{"formula": "CsTl2BS3", "space_group": "P2_1/m", "property": "refractive index and optical absorption", "method": {"name": "r²SCAN+rVV10 by independent particles, moved to HSE06's gap, without excitons, local fields, phonons or spin–orbit coupling", "program": "dft", "known_error": "In our tests on 54 crystals with direct gaps over 1.2 eV, it missed the refractive index measured below the gap by 3% on average, while Abbe numbers were about a quarter too high, and absorption near the edge was often only half the measured."}, "notes": ["Local fields, which are strong in a molecule or a molecular ion, would lower the index most along its bonds, and can halve the birefringence. If p, d or f levels of Tl form a band edge, spin–orbit coupling mixes them, which can brighten a weak or forbidden transition, though not one that parity forbids, and can shrink the spread between polarisations.", "The onsets share the error of HSE06's gap. In our tests on 56 compounds of Tl, Pb or Bi, HSE06 without spin–orbit coupling missed the measured gap by 0.5 eV on average, and was usually too wide.", "Coordinates of k are in the reciprocal axes of the conventional cell.", "The remaining notes are on the crystal's structure and ground state.", "The gap in r²SCAN+rVV10 is typically 20 to 30% too narrow, by our tests.", "With spin–orbit coupling a gap in r²SCAN+rVV10 is usually too narrow, so it needn't be nearer the real one than the gap without."], "caution": "Some of these results are doubtful; see the notes after them.", "structure": {"cell": {"a": 5.681, "b": 9.745, "c": 6.987, "beta": 95.23}, "sites": [["Cs", "2e", 0.2017, 0.25, 0.0453], ["Tl", "4f", 0.2594, 0.5424, 0.6467], ["B", "2e", 0.5966, 0.25, 0.7141], ["S", "2e", 0.3359, 0.25, 0.5389], ["S", "4f", 0.2844, 0.5861, 0.2001]], "relaxed_in": "r²SCAN+rVV10", "starting_structure": "a calculated one, made by putting other elements into a structure from the Materials Project or the Crystallography Open Database and relaxing it with the learned potential PET-OMat"}, "values": {"refractive_index_at_long_wavelengths": 2.44, "electronic_permittivity": 5.93, "refractive_index_at_589_nm": 2.65, "refractive_index_at_589_nm_by_polarisation": {"at 33° from c": 2.4, "at 38° from a": 2.65, "along b": 2.88}, "birefringence_at_long_wavelengths": 0.32, "birefringence_at_589_nm": 0.477, "abbe_number": null, "onset_of_direct_absorption_at_1_per_μm_eV": 2.71, "onset_above_band_gap_eV": 0.21, "onset_of_direct_absorption_at_10_per_μm_eV": 3.28, "direct_absorption_at_589_nm_per_μm": 0, "efficiency_of_an_ideal_solar_cell_0.5_μm_thick_by_direct_absorption_percent": 8.2}, "ground_state": {"method": "r²SCAN+rVV10", "program": "dft", "energy_above_hull_meV_per_atom": 0, "magnetic_order": "none"}, "notes_on_the_results": {"notes": ["Every transition is moved up by 0.37 eV, which makes the least direct gap 2.53 eV, as in HSE06. That is also its band gap, to within 0.02 eV.", "The transition across r²SCAN+rVV10's least direct gap, at the zone-boundary point k = (0, 0, 0.5), is forbidden or nearly so: its Kane energy 2|p|²/m is under 0.01 eV. The first transition at that point whose mean Kane energy is 1 eV or more lies 0.60 eV higher.", "Some polarisation reaches 1 per μm at 2.67 eV, and at 3.08 eV all of them do, a spread of 0.41 eV. The first polarisation lies along b and the last at 40° from a, 90° apart.", "Up to 10 eV, the mean ε₂, smoothed by 0.1 eV, has peaks of 9.3 at 4.6 eV and 4.9 at 6.9 eV.", "The mean index rises by 0.2363 from 656 to 486 nm, for an Abbe number of 7.0, which doesn't count, since the crystal absorbs at or near those wavelengths.", "Sunlight (AM1.5G) offers 6.1 mA/cm² above the band gap of 2.51 eV, of which a film 500 nm thick on a mirror, with no reflection at its front, absorbs 4.1. With only the radiative loss of a perfect absorber with that gap, a film's efficiency would be 8.2%.", "Spin–orbit coupling, which is left out, narrows the least direct gap by 0.22 eV, and may move the onsets by as much."]}, "run_times": {"this_property": ["HSE06 single point with band energies (14 atoms, 24 k-points, bands at 8 k-points): 25 s on 16 vCPUs (AMD EPYC).", "r²SCAN+rVV10 single point with independent-particle optics (14 atoms, 40 k-points, 125 bands, k·p interpolation between the k-points): 82 s on 4 vCPUs (Intel Xeon).", "r²SCAN+rVV10 single point with independent-particle optics (14 atoms, 40 k-points, 1 k-point for the optics, 26 empty bands): 54 s on 4 vCPUs (Intel Xeon).", "Together these used 16 vCPU-minutes."]}}